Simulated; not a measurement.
{"formula": "BaLaPt2", "space_group": "P4/mmm", "property": "relaxed structure and formation energy", "method": {"name": "r²SCAN", "program": "our DFT code", "known_error": "On alloys and other crystals with few anions or none in our tests, it missed measured formation enthalpies by 0.05 eV per atom and volumes by 1.5% on average. Its competing phases and elements may have used any of our builds. Put on one zero, their energies agreed within 0.13 meV per atom in nine of ten, but about one magnetic run in fifty ended in another state."}, "notes": ["A learned potential took the relaxation's first steps, and DFT finished it. No distortion of lower symmetry was looked for, except any that an order of spins or orbitals brings, so the crystal may be unstable against one.", "The values with spin–orbit coupling rest on a further run, with no atom moved. All the others leave it out. In our tests on six compounds, our DFT code and VASP differed by 0.01 eV per atom on average in the coupling's effect on the formation energy.", "The hull is built from a list of measured and predicted phases of these elements, in the same method. Most of those were relaxed by a learned potential and then loosely by DFT, which in a few left the potential's cell as it was.", "In our tests the cohesive energies of 22 transition metals missed by 0.4 eV per atom on average, and a compound carries its elements' errors in proportion.", "The states at the Fermi level are averaged over about 0.1 eV.", "The formation energy is relative to bcc Ba, double hcp La and fcc Pt.", "Our list of phases has no other structure of this formula, so none was compared."], "structure": {"cell": {"a": 3.728, "c": 7.573}, "sites": [["Ba", "1a", 0, 0, 0], ["La", "1b", 0, 0, 0.5], ["Pt", "2h", 0.5, 0.5, 0.292]], "relaxed_in": "r²SCAN", "before_relaxation": {"source": "a calculated one from the Alexandria database", "space_group": "P4/mmm", "cell": {"a": 3.745, "c": 7.638}, "sites": [["Ba", "1a", 0, 0, 0], ["La", "1b", 0, 0, 0.5], ["Pt", "2h", 0.5, 0.5, 0.2936]]}}, "values": {"formation_energy_eV_per_atom": -1.034, "energy_above_hull_meV_per_atom": 49, "cohesive_energy_eV_per_atom": 5.37, "band_gap_eV": 0.0, "states_at_fermi_level_per_eV_per_atom": 0.51, "unenhanced_sommerfeld_coefficient_mJ_per_K2_per_mol_of_atoms": 1.2, "density_g_per_cm3": 10.52, "volume_Å3_per_atom": 26.31, "magnetic_order": "none", "formation_energy_with_spin_orbit_eV_per_atom": -0.975, "band_gap_with_spin_orbit_eV": 0.0, "states_at_fermi_level_with_spin_orbit_per_eV_per_atom": 0.47, "dimensions_of_bonding": 3, "is_polar": false, "nearest_neighbours_Å": {"La–Pt": 3.07, "Ba–Pt": 3.44}, "neighbours": {"Ba": "8 Pt at 3.44 Å, 4 Ba at 3.73 Å and 2 La at 3.79 Å", "La": "8 Pt at 3.07 Å, 4 La at 3.73 Å and 2 Ba at 3.79 Å", "Pt": "4 La at 3.07 Å, 1 Pt at 3.15 Å and 4 Ba at 3.44 Å"}, "lowest_mixture_of_other_formulas": [{"formula": "BaPt", "space_group": "P6_3/mmc", "share_of_atoms": 0.5, "formation_energy_eV_per_atom": -0.893, "structure_is_from": "the Materials Project"}, {"formula": "LaPt", "space_group": "Cmcm", "share_of_atoms": 0.5, "formation_energy_eV_per_atom": -1.273, "structure_is_from": "the Materials Project"}], "energy_above_that_mixture_meV_per_atom": 49}, "notes_on_the_results": {"notes": ["No lower state came from starting with parallel or opposed spins."]}, "run_times": {"relaxation_and_ground_state": ["The learned potential PET-MAD, first guess at the structure, which DFT may not use (4 atoms): 10 s on 4 vCPUs (Intel Xeon).", "Our DFT code, r²SCAN single point, 12 runs: from 5 s (4 atoms, 294 k-points, spin-polarised, light settings) to 13 s (8 atoms, 147 k-points, spin-polarised, light settings) on 4 vCPUs (AMD EPYC), summing to 1.8 min.", "Our DFT code, r²SCAN relaxation (4 atoms, 384 k-points, 6 steps): 14 s on 4 vCPUs (AMD EPYC).", "Our DFT code, r²SCAN relaxation (4 atoms, 1,944 k-points, 4 steps): 12 s on 16 vCPUs (AMD EPYC).", "Our DFT code, r²SCAN single point with band energies (4 atoms, 432 k-points, bands at 205 k-points): 20 s on 4 vCPUs (AMD EPYC).", "Our DFT code, r²SCAN single point with density of states (4 atoms, 1,600 k-points): 21 s on 4 vCPUs (AMD EPYC).", "Our DFT code, r²SCAN+SOC single point with density of states (4 atoms, 1,600 k-points): 11 s on 16 vCPUs (AMD EPYC).", "Together these used 18 vCPU-minutes."]}}